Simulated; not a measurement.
{"formula": "SrIrGa3Al", "space_group": "Pmma", "property": "electric field gradients and quadrupole couplings", "method": {"name": "r²SCAN", "program": "dft", "known_error": "These runs use's own PAW data, which differ from the ground state's."}, "notes": ["The gradients are for atoms at rest. Vzz is the tensor's principal value of largest size. A coupling is the size of eQVzz/h, for the isotope's tabulated quadrupole moment Q (Stone, IAEA, INDC(NDS)-0833, 2021). A site's number counts its element's sites in the structure's order.", "Spin–orbit coupling is left out, which can move the gradients at and beside Ir. In our tests it moved some heavy elements' by next to nothing, and Bi's in Bi₂Se₃ by over half."], "caution": "Some of these results are doubtful; see the notes after them.", "values": {"sites": {"Sr": {"Vzz_1e21_V_per_m2": -4.57, "asymmetry": 0.75, "isotope": "87Sr", "quadrupole_coupling_size_MHz": 33.7, "highest_NQR_line_MHz": 5.35}, "Ir": {"Vzz_1e21_V_per_m2": 4.18, "asymmetry": 0.27, "Vzz_axis": "along c", "isotope": "191Ir", "quadrupole_coupling_size_MHz": 82.5, "highest_NQR_line_MHz": 41.7}, "Ga1": {"Vzz_1e21_V_per_m2": 3.26, "asymmetry": 0.81, "isotope": "69Ga", "quadrupole_coupling_size_MHz": 13.5, "highest_NQR_line_MHz": 7.43}, "Ga2": {"Vzz_1e21_V_per_m2": 7.17, "asymmetry": 0.93, "isotope": "69Ga", "quadrupole_coupling_size_MHz": 29.6, "highest_NQR_line_MHz": 16.8}, "Al": {"Vzz_1e21_V_per_m2": -7.53, "asymmetry": 0.15, "isotope": "27Al", "quadrupole_coupling_size_MHz": 26.7, "highest_NQR_line_MHz": 7.97}}}, "structure": {"cell": {"a": 7.876, "b": 4.073, "c": 7.289}, "sites": [["Sr", "2e", 0.25, 0, 0.3924], ["Ir", "2e", 0.25, 0, 0.8208], ["Ga", "2f", 0.25, 0.5, 0.0588], ["Ga", "4j", 0.0646, 0.5, 0.7126], ["Al", "2a", 0, 0, 0]], "relaxed_in": "r²SCAN", "starting_structure": "a calculated one from the Open Quantum Materials Database"}, "ground_state": {"method": "r²SCAN", "program": "dft", "energy_above_hull_meV_per_atom": 106, "magnetic_order": "none"}, "notes_on_the_results": {"notes": ["By Löwdin's projections in the DFT code, Ir's d orbitals hold 8.14 electrons, and dxy + dx²−y² − (dxz + dyz)/2 − dz² is −0.07, with z along the axis of Vzz. These counts move charge from anions to cations, so they compare only between sites with like neighbours, and to about 0.03 electron. A positive imbalance makes Vzz more positive, but uneven p orbitals, which aren't counted, often outweigh it.", "The gradient at Ir is less sure than the known error says.", "At Sr, Ga1, Ga2 and Al, a coarser mesh of k-points may change the gradient by up to a quarter, or by 0.04 × 10²¹ V/m² where it is small.", "Where the asymmetry is near 1, Vzz's sign and axis say little."]}, "run_times": {"this_property": ["r²SCAN single point with electric field gradients (12 atoms, 792 k-points): 64 s on 4 vCPUs (Intel Xeon).", "r²SCAN single point with electric field gradients on a coarser k-mesh as a check (12 atoms, 360 k-points): 26 s on 4 vCPUs (Intel Xeon).", "r²SCAN single point (12 atoms, 360 k-points): 29 s on 4 vCPUs (AMD EPYC).", "Together these used 7.9 vCPU-minutes."]}}